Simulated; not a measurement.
{"material": "CuAl₂ on AlAs(110)", "family": "metallic compounds on III–V and II–VI semiconductors", "design": {"semiconductor": "AlAs", "face": "(110)", "contact": "CuAl2"}, "name": "CuAl₂ on AlAs(110)", "semiconductor": "AlAs", "semiconductor_face": "(110)", "contact": "CuAl2", "contact_structure": "relaxed from COD 9012196", "contact_space_group": "I4/mcm", "spin": "none, so any magnetic order is left out", "terminating_element": null, "segregated_element": null, "method": "Periodic cells of alternating semiconductor and contact, each with two interfaces and its own orientation of the contact, which takes the strain. The learned potential PET-MAD chose each cell's endings and arrangement. Our DFT code then relaxed all but the semiconductor's middle in r²SCAN (PAW, 480 eV). A barrier joins r²SCAN's Fermi level to the bulk's HSE06 band edges through the electrostatic potential in that middle, with spin–orbit coupling in the valence edge. It and the interface energy are means of the cell's two interfaces. The interface energy is against the bulk semiconductor and the strained contact, whose strain energy is the learned potential's, at the chemical potentials given, which are in the middle of any range that is left free, and against the pure element for any added atoms. That with no reservoir has each cell at the potentials that favour it least, of those that the two crystals allow. A relaxation has settled once its forces are under 0.12 eV/Å and the next step promises under 0.03 eV, or once they are under 0.35 eV/Å and two steps have gained under 0.03 eV.", "check_against_measurements": {"summary": "This method failed its comparison with measurements on such contacts. Against 47 published barriers of cleanly laid contacts on III–V crystals, nearly all pure metals and two on an antimony-covered face, it was 0.30 eV off (root mean square), and 0.19 eV too low on average. The difference between two contacts on one crystal was 0.22 eV off, which is worse than the 0.17 eV of predicting none, though the difference between two semiconductors under one metal did beat that. These compounds, the ordered alloys and interface energies are unchecked. So these values are this method's, and aren't known to be a real contact's.", "properties": {}}, "notes": ["arsenic's chemical potential is against its layers as r²SCAN relaxed them, which lie much further apart than in grey arsenic", "every interface is clean and at 0 K; the search lets the outer 3 to 4 Å of each crystal mix, which for a reactive metal can take up most or all of the contact, as that may be only 11 Å thick", "the search is short and can miss the lowest arrangement, and the barriers have no image lowering or band bending", "the k-mesh is shifted to leave out the zone's centre, so states at a band's very edge aren't sampled; a negative barrier means that the Fermi level lies in the band, and its size is rough", "VASP supplied the band edges' small steps from the k-mesh to the true extrema, and the spin–orbit shift"], "electron_barrier_eV": 0.84, "hole_barrier_eV": 1.15, "hse06_band_gap_eV": 1.99, "interface_energy_J_per_m2": 1.11, "interface_energy_with_no_reservoir_J_per_m2": 1.15, "values_are": "means over the cells", "cells_without_a_result": 0, "barrier_standard_error_eV": 0.07, "barrier_standard_error_is": "from the 0.14 eV by which such a contact's cells usually scatter", "chemical_potentials_against_the_elements_eV": {"Al": -0.12, "As": -1.13, "Cu": -0.24}, "cells": [{"contact_face": "(101)", "contact_strains_percent": [4.5, -5.4], "area_angstrom2": 45.6, "formula": "Al56As28Cu14", "electron_barrier_eV": 0.69, "hole_barrier_eV": 1.3, "interface_energy_J_per_m2": 1.02, "rough_electron_barriers_at_the_semiconductors_upper_and_lower_faces_from_the_field_in_its_middle_eV": [0.59, 0.79], "k_mesh": [6, 4, 1], "largest_force_eV_per_angstrom": 0.063, "relaxation_settled": true, "thickest_mixed_layer_angstrom": 0.0, "contact_atoms": 42, "contact_atoms_over_3.6_angstrom_from_the_semiconductors": 30, "structure_from_the_learned_potential": {"lattice_angstrom": [[0.0, 5.676, 0.0], [-8.028, 0.0, 0.0], [0.515, 0.263, 42.015]], "species": ["Al", "Al", "Cu", "Cu", "Al", "Al", "Al", "Al", "Cu", "Cu", "Al", "Al", "Al", "As", "Al", "As", "As", "As", "Al", "Al", "Al", "Al", "As", "As", "Al", "As", "Al", "As", "Al", "As", "Al", "As", "Al", "As", "Al", "As", "Al", "As", "Al", "As", "Al", "As", "Al", "As", "Al", "As", "Al", "As", "Al", "As", "Al", "As", "As", "As", "Al", "Al", "Al", "Al", "As", "As", "Al", "As", "As", "Al", "As", "Al", "As", "Al", "Al", "Cu", "Al", "Al", "Cu", "Al", "Al", "Al", "Cu", "Cu", "Al", "Al", "Al", "Al", "Cu", "Cu", "Al", "Al", "Al", "Al", "Cu", "Cu", "Al", "Al", "Al", "Al", "Cu", "Cu", "Al", "Al"], "cartesian_positions_angstrom": [[-1.816, 0.344, -16.623], [-5.779, 3.089, -16.558], [-0.143, 4.049, -16.227], [-4.138, 1.13, -16.183], [-2.622, 3.251, -15.844], [-6.443, 5.866, -15.801], [-0.199, 2.053, -14.893], [-4.123, 5.03, -14.357], [-2.425, 1.279, -14.289], [-6.542, 3.845, -14.273], [-0.71, 5.248, -14.164], [-4.637, 2.253, -14.098], [-2.128, 2.616, -12.235], [-0.048, 4.137, -12.066], [-5.9, 2.913, -11.922], [-3.91, 4.354, -11.926], [-6.038, 1.378, -10.039], [-1.987, 1.448, -10.057], [-0.033, 5.66, -10.065], [-3.97, 5.731, -9.947], [-6.034, 2.83, -8.025], [-1.992, 2.846, -8.024], [-8.023, 4.265, -8.046], [-4.016, 4.237, -8.017], [-4.014, 0.0, -6.021], [-6.021, 1.419, -6.021], [0.0, 0.0, -6.021], [-2.007, 1.419, -6.021], [-2.007, 2.838, -4.014], [-4.014, 4.257, -4.014], [-6.021, 2.838, -4.014], [0.0, 4.257, -4.014], [0.0, 0.0, -2.007], [-2.007, 1.419, -2.007], [-4.014, 0.0, -2.007], [-6.021, 1.419, -2.007], [-6.021, 2.838, 0.0], [0.0, 4.257, 0.0], [-2.007, 2.838, 0.0], [-4.014, 4.257, 0.0], [-4.014, 0.0, 2.007], [-6.021, 1.419, 2.007], [0.0, 0.0, 2.007], [-2.007, 1.419, 2.007], [-2.007, 2.838, 4.014], [-4.014, 4.257, 4.014], [-6.021, 2.838, 4.014], [0.0, 4.257, 4.014], [0.0, 0.0, 6.021], [-2.007, 1.419, 6.021], [-4.014, 0.0, 6.021], [-6.021, 1.419, 6.021], [-4.016, 4.252, 8.034], [-0.004, 4.254, 8.039], [-6.025, 2.839, 8.014], [-2.009, 2.838, 8.021], [-4.013, 5.669, 10.03], [-0.014, 5.674, 10.037], [-6.026, 1.402, 10.024], [-2.015, 1.412, 10.045], [-6.032, 2.882, 11.961], [-4.007, 4.254, 12.061], [-0.025, 4.252, 12.064], [-2.014, 2.827, 12.035], [-6.036, 1.481, 13.97], [-4.025, 5.591, 14.116], [-2.012, 1.413, 14.102], [-0.014, 5.546, 14.144], [-6.008, 5.582, 15.991], [-4.084, 4.28, 16.186], [-1.941, 2.851, 16.169], [-6.229, 2.604, 16.247], [-8.006, 4.332, 16.293], [-2.054, 5.558, 16.402], [-7.698, 0.609, 17.879], [-3.948, 2.886, 18.081], [-6.083, 4.241, 18.133], [-2.032, 1.423, 18.246], [-4.284, 0.264, 18.294], [-0.374, 3.376, 18.552], [-5.998, 2.228, 19.768], [-2.033, 5.13, 19.832], [-4.428, 4.213, 20.128], [-0.375, 1.405, 20.104], [-6.776, 5.12, 20.405], [-2.752, 2.275, 20.53], [-4.435, 0.501, 21.687], [-0.413, 3.386, 21.676], [-2.8, 4.26, 22.036], [-6.82, 1.404, 22.0], [-5.196, 3.342, 22.347], [-1.174, 0.547, 22.368], [-2.862, 2.303, 23.596], [-6.843, 5.117, 23.567], [-1.219, 4.246, 23.926], [-5.232, 1.372, 23.925], [-3.627, 5.118, 24.226], [-7.578, 2.315, 24.213]]}, "structure_relaxed_in_r2scan": {"lattice_angstrom": [[0.0, 5.676, 0.0], [-8.028, 0.0, 0.0], [0.458, 0.194, 41.984]], "species": ["Al", "Al", "Cu", "Cu", "Al", "Al", "Al", "Al", "Cu", "Cu", "Al", "Al", "Al", "As", "Al", "As", "As", "As", "Al", "Al", "Al", "Al", "As", "As", "Al", "As", "Al", "As", "Al", "As", "Al", "As", "Al", "As", "Al", "As", "Al", "As", "Al", "As", "Al", "As", "Al", "As", "Al", "As", "Al", "As", "Al", "As", "Al", "As", "As", "As", "Al", "Al", "Al", "Al", "As", "As", "Al", "As", "As", "Al", "As", "Al", "As", "Al", "Al", "Cu", "Al", "Al", "Cu", "Al", "Al", "Al", "Cu", "Cu", "Al", "Al", "Al", "Al", "Cu", "Cu", "Al", "Al", "Al", "Al", "Cu", "Cu", "Al", "Al", "Al", "Al", "Cu", "Cu", "Al", "Al"], "cartesian_positions_angstrom": [[-1.763, 0.364, -16.574], [-5.702, 3.127, -16.528], [-0.086, 4.074, -16.216], [-4.094, 1.156, -16.192], [-2.598, 3.276, -15.831], [-6.402, 5.889, -15.83], [-0.16, 2.034, -14.944], [-4.084, 5.038, -14.376], [-2.401, 1.32, -14.275], [-6.524, 3.854, -14.28], [-0.72, 5.253, -14.167], [-4.678, 2.167, -14.079], [-2.17, 2.621, -12.227], [-0.089, 4.136, -12.066], [-5.955, 2.87, -11.947], [-3.968, 4.33, -11.947], [-6.063, 1.376, -10.018], [-2.013, 1.44, -10.046], [-0.054, 5.653, -10.074], [-3.999, 5.718, -9.969], [-6.046, 2.832, -8.033], [-2.004, 2.843, -8.036], [-8.037, 4.265, -8.037], [-4.027, 4.24, -8.012], [-4.014, 0.0, -6.021], [-6.021, 1.419, -6.021], [0.0, 0.0, -6.021], [-2.007, 1.419, -6.021], [-2.007, 2.838, -4.014], [-4.014, 4.257, -4.014], [-6.021, 2.838, -4.014], [0.0, 4.257, -4.014], [0.0, 0.0, -2.007], [-2.007, 1.419, -2.007], [-4.014, 0.0, -2.007], [-6.021, 1.419, -2.007], [-6.021, 2.838, 0.0], [0.0, 4.257, 0.0], [-2.007, 2.838, 0.0], [-4.014, 4.257, 0.0], [-4.014, 0.0, 2.007], [-6.021, 1.419, 2.007], [0.0, 0.0, 2.007], [-2.007, 1.419, 2.007], [-2.007, 2.838, 4.014], [-4.014, 4.257, 4.014], [-6.021, 2.838, 4.014], [0.0, 4.257, 4.014], [0.0, 0.0, 6.021], [-2.007, 1.419, 6.021], [-4.014, 0.0, 6.021], [-6.021, 1.419, 6.021], [-4.017, 4.257, 8.029], [-0.003, 4.26, 8.035], [-6.026, 2.836, 8.027], [-2.008, 2.838, 8.034], [-4.009, 5.675, 10.04], [-0.014, 5.671, 10.054], [-6.026, 1.41, 10.031], [-2.01, 1.421, 10.049], [-6.02, 2.895, 11.982], [-3.996, 4.264, 12.046], [-0.021, 4.26, 12.07], [-2.011, 2.822, 12.069], [-6.019, 1.46, 13.975], [-4.008, 5.569, 14.142], [-2.005, 1.414, 14.131], [-0.005, 5.554, 14.176], [-5.996, 5.613, 16.037], [-4.097, 4.279, 16.195], [-1.945, 2.852, 16.176], [-6.189, 2.671, 16.204], [-7.998, 4.328, 16.272], [-2.051, 5.484, 16.504], [-7.736, 0.587, 17.886], [-3.939, 2.883, 18.076], [-6.08, 4.222, 18.139], [-2.029, 1.434, 18.244], [-4.28, 0.264, 18.301], [-0.39, 3.343, 18.488], [-5.994, 2.19, 19.732], [-2.031, 5.15, 19.822], [-4.443, 4.206, 20.12], [-0.366, 1.416, 20.103], [-6.78, 5.137, 20.391], [-2.741, 2.321, 20.485], [-4.424, 0.505, 21.659], [-0.396, 3.424, 21.651], [-2.788, 4.287, 22.021], [-6.827, 1.431, 21.993], [-5.2, 3.358, 22.324], [-1.196, 0.561, 22.362], [-2.879, 2.326, 23.602], [-6.872, 5.138, 23.568], [-1.225, 4.231, 23.924], [-5.228, 1.352, 23.878], [-3.631, 5.09, 24.224], [-7.605, 2.3, 24.185]]}}, {"contact_face": "(001)", "contact_strains_percent": [0.4, -5.4], "area_angstrom2": 68.4, "formula": "Al87As39Cu20", "electron_barrier_eV": 0.9, "hole_barrier_eV": 1.1, "interface_energy_J_per_m2": 1.14, "k_mesh": [6, 2, 1], "largest_force_eV_per_angstrom": 0.062, "relaxation_settled": true, "thickest_mixed_layer_angstrom": 0.0, "contact_atoms": 68, "contact_atoms_over_3.6_angstrom_from_the_semiconductors": 52, "structure_from_the_learned_potential": {"lattice_angstrom": [[0.0, 5.676, 0.0], [-12.041, 0.0, 0.0], [-3.023, 2.835, 41.438]], "species": ["Al", "Al", "Al", "Al", "Al", "Al", "Al", "Al", "Cu", "Cu", "Cu", "Cu", "Al", "Al", "Al", "Al", "Al", "Al", "Al", "Al", "Al", "As", "Al", "Al", "As", "As", "As", "As", "As", "Al", "Al", "Al", "Al", "Al", "Al", "As", "As", "As", "Al", "As", "Al", "As", "Al", "As", "Al", "As", "Al", "As", "Al", "As", "Al", "As", "Al", "As", "Al", "As", "Al", "As", "Al", "As", "Al", "As", "Al", "As", "Al", "As", "Al", "As", "Al", "As", "Al", "As", "Al", "As", "Al", "As", "Al", "As", "Al", "As", "As", "As", "As", "Al", "Al", "Al", "Al", "Al", "Al", "As", "As", "As", "As", "As", "Al", "Al", "As", "Al", "Al", "Al", "Al", "Al", "Al", "Al", "Al", "Al", "Cu", "Cu", "Cu", "Cu", "Al", "Al", "Al", "Al", "Al", "Al", "Al", "Al", "Cu", "Cu", "Cu", "Cu", "Al", "Al", "Al", "Al", "Al", "Al", "Al", "Al", "Cu", "Cu", "Cu", "Cu", "Al", "Al", "Al", "Al", "Al", "Al", "Al", "Al", "Cu", "Cu", "Cu", "Cu"], "cartesian_positions_angstrom": [[-10.014, 5.289, -17.073], [-0.965, 4.171, -17.048], [-4.055, 5.228, -17.061], [-2.0, 1.39, -17.025], [-5.051, 2.39, -17.031], [-8.003, 1.39, -16.999], [-11.003, 2.394, -16.942], [-7.042, 4.208, -16.931], [-9.026, 3.355, -15.725], [-3.026, 3.35, -15.719], [-0.012, 0.491, -15.689], [-6.007, 0.427, -15.667], [-10.1, 1.512, -14.398], [-10.731, 4.51, -14.431], [-7.319, 2.173, -14.423], [-8.014, 5.226, -14.363], [-4.64, 2.098, -14.335], [-1.404, 4.622, -14.335], [-1.911, 1.564, -14.305], [-4.048, 5.198, -14.262], [-10.0, 2.731, -12.109], [-12.026, 4.291, -12.121], [-6.027, 2.825, -12.05], [-1.997, 2.751, -12.036], [-8.018, 4.274, -12.029], [-4.014, 4.241, -11.968], [-6.028, 1.402, -10.05], [-10.028, 1.431, -10.026], [-1.995, 1.412, -9.998], [-12.026, 5.71, -10.07], [-8.036, 5.686, -10.024], [-4.012, 5.7, -10.002], [-6.022, 2.834, -8.029], [-10.035, 2.846, -8.012], [-1.996, 2.852, -8.005], [-12.034, 4.268, -8.064], [-8.026, 4.255, -8.033], [-4.013, 4.251, -8.027], [0.0, 0.0, -6.021], [-2.007, 1.419, -6.021], [-8.028, 0.0, -6.021], [-10.034, 1.419, -6.021], [-4.014, 0.0, -6.021], [-6.021, 1.419, -6.021], [-10.034, 2.838, -4.014], [0.0, 4.257, -4.014], [-6.021, 2.838, -4.014], [-8.028, 4.257, -4.014], [-2.007, 2.838, -4.014], [-4.014, 4.257, -4.014], [-8.028, 0.0, -2.007], [-10.034, 1.419, -2.007], [-4.014, 0.0, -2.007], [-6.021, 1.419, -2.007], [0.0, 0.0, -2.007], [-2.007, 1.419, -2.007], [-6.021, 2.838, 0.0], [-8.028, 4.257, 0.0], [-2.007, 2.838, 0.0], [-4.014, 4.257, 0.0], [-10.034, 2.838, 0.0], [-12.041, 4.257, 0.0], [-4.014, 0.0, 2.007], [-6.021, 1.419, 2.007], [0.0, 0.0, 2.007], [-2.007, 1.419, 2.007], [-8.028, 0.0, 2.007], [-10.034, 1.419, 2.007], [-2.007, 2.838, 4.014], [-4.014, 4.257, 4.014], [-10.034, 2.838, 4.014], [0.0, 4.257, 4.014], [-6.021, 2.838, 4.014], [-8.028, 4.257, 4.014], [0.0, 0.0, 6.021], [-2.007, 1.419, 6.021], [-8.028, 0.0, 6.021], [-10.034, 1.419, 6.021], [-4.014, 0.0, 6.021], [-6.021, 1.419, 6.021], [-4.018, 4.248, 8.023], [-8.031, 4.251, 8.029], [-12.039, 4.265, 8.062], [-2.002, 2.848, 8.008], [-10.04, 2.844, 8.014], [-6.027, 2.832, 8.03], [-4.021, 5.694, 10.0], [-8.044, 5.684, 10.019], [-12.034, 5.702, 10.072], [-2.004, 1.405, 10.0], [-10.038, 1.425, 10.025], [-6.036, 1.397, 10.047], [-4.033, 4.236, 11.966], [-8.03, 4.276, 12.025], [-2.021, 2.745, 12.037], [-6.045, 2.821, 12.046], [-12.042, 4.278, 12.121], [-10.008, 2.729, 12.104], [-4.054, 5.191, 14.259], [-1.923, 1.549, 14.301], [-1.415, 4.611, 14.338], [-4.648, 2.089, 14.319], [-8.025, 5.211, 14.359], [-10.739, 4.502, 14.425], [-10.112, 1.504, 14.39], [-7.329, 2.16, 14.416], [-6.017, 0.415, 15.657], [-0.02, 0.476, 15.69], [-3.035, 3.336, 15.716], [-9.038, 3.344, 15.721], [-7.052, 4.195, 16.922], [-11.015, 2.38, 16.937], [-8.016, 1.379, 16.991], [-5.058, 2.378, 17.017], [-2.005, 1.382, 17.024], [-4.064, 5.219, 17.054], [-0.975, 4.159, 17.052], [-10.025, 5.28, 17.074], [-3.04, 3.293, 18.229], [-9.049, 3.294, 18.225], [-6.056, 0.427, 18.222], [-0.025, 0.462, 18.223], [-2.03, 5.24, 19.478], [-8.055, 5.231, 19.464], [-1.041, 2.397, 19.502], [-7.048, 2.39, 19.462], [-10.074, 1.358, 19.469], [-4.05, 1.343, 19.474], [-11.067, 4.18, 19.474], [-5.04, 4.171, 19.503], [-0.026, 0.451, 20.719], [-6.053, 0.445, 20.714], [-3.038, 3.287, 20.725], [-9.059, 3.286, 20.709], [-11.065, 2.399, 21.962], [-5.043, 2.401, 21.96], [-10.06, 5.23, 21.962], [-4.047, 5.24, 21.943], [-7.062, 4.18, 21.959], [-1.041, 4.202, 21.971], [-8.05, 1.336, 21.929], [-2.036, 1.344, 21.972], [-9.069, 3.27, 23.203], [-3.037, 3.306, 23.219], [-0.016, 0.463, 23.207], [-6.051, 0.458, 23.206]]}, "structure_relaxed_in_r2scan": {"lattice_angstrom": [[0.0, 5.676, 0.0], [-12.041, 0.0, 0.0], [-3.059, 2.816, 41.356]], "species": ["Al", "Al", "Al", "Al", "Al", "Al", "Al", "Al", "Cu", "Cu", "Cu", "Cu", "Al", "Al", "Al", "Al", "Al", "Al", "Al", "Al", "Al", "As", "Al", "Al", "As", "As", "As", "As", "As", "Al", "Al", "Al", "Al", "Al", "Al", "As", "As", "As", "Al", "As", "Al", "As", "Al", "As", "Al", "As", "Al", "As", "Al", "As", "Al", "As", "Al", "As", "Al", "As", "Al", "As", "Al", "As", "Al", "As", "Al", "As", "Al", "As", "Al", "As", "Al", "As", "Al", "As", "Al", "As", "Al", "As", "Al", "As", "Al", "As", "As", "As", "As", "Al", "Al", "Al", "Al", "Al", "Al", "As", "As", "As", "As", "As", "Al", "Al", "As", "Al", "Al", "Al", "Al", "Al", "Al", "Al", "Al", "Al", "Cu", "Cu", "Cu", "Cu", "Al", "Al", "Al", "Al", "Al", "Al", "Al", "Al", "Cu", "Cu", "Cu", "Cu", "Al", "Al", "Al", "Al", "Al", "Al", "Al", "Al", "Cu", "Cu", "Cu", "Cu", "Al", "Al", "Al", "Al", "Al", "Al", "Al", "Al", "Cu", "Cu", "Cu", "Cu"], "cartesian_positions_angstrom": [[-10.002, 5.298, -17.017], [-0.953, 4.182, -17.01], [-4.038, 5.223, -17.027], [-1.984, 1.411, -17.015], [-5.043, 2.402, -17.021], [-8.0, 1.388, -17.0], [-10.998, 2.411, -16.938], [-7.026, 4.217, -16.935], [-9.011, 3.365, -15.719], [-3.025, 3.359, -15.696], [-0.014, 0.514, -15.668], [-5.981, 0.407, -15.664], [-10.077, 1.528, -14.422], [-10.739, 4.5, -14.443], [-7.307, 2.147, -14.47], [-8.02, 5.22, -14.39], [-4.633, 2.072, -14.353], [-1.413, 4.644, -14.324], [-1.942, 1.571, -14.297], [-4.021, 5.185, -14.246], [-10.052, 2.722, -12.111], [-12.036, 4.308, -12.1], [-6.045, 2.837, -12.056], [-1.979, 2.753, -12.027], [-8.061, 4.256, -12.052], [-4.01, 4.22, -11.966], [-6.038, 1.401, -10.057], [-10.03, 1.427, -10.023], [-2.011, 1.409, -9.99], [-12.035, 5.716, -10.05], [-8.04, 5.669, -10.044], [-4.025, 5.688, -10.011], [-6.029, 2.832, -8.042], [-10.035, 2.847, -8.022], [-2.005, 2.854, -8.013], [-12.038, 4.266, -8.05], [-8.028, 4.259, -8.031], [-4.023, 4.254, -8.02], [0.0, 0.0, -6.021], [-2.007, 1.419, -6.021], [-8.028, 0.0, -6.021], [-10.034, 1.419, -6.021], [-4.014, 0.0, -6.021], [-6.021, 1.419, -6.021], [-10.034, 2.838, -4.014], [0.0, 4.257, -4.014], [-6.021, 2.838, -4.014], [-8.028, 4.257, -4.014], [-2.007, 2.838, -4.014], [-4.014, 4.257, -4.014], [-8.028, 0.0, -2.007], [-10.034, 1.419, -2.007], [-4.014, 0.0, -2.007], [-6.021, 1.419, -2.007], [0.0, 0.0, -2.007], [-2.007, 1.419, -2.007], [-6.021, 2.838, 0.0], [-8.028, 4.257, 0.0], [-2.007, 2.838, 0.0], [-4.014, 4.257, 0.0], [-10.034, 2.838, 0.0], [-12.041, 4.257, 0.0], [-4.014, 0.0, 2.007], [-6.021, 1.419, 2.007], [0.0, 0.0, 2.007], [-2.007, 1.419, 2.007], [-8.028, 0.0, 2.007], [-10.034, 1.419, 2.007], [-2.007, 2.838, 4.014], [-4.014, 4.257, 4.014], [-10.034, 2.838, 4.014], [0.0, 4.257, 4.014], [-6.021, 2.838, 4.014], [-8.028, 4.257, 4.014], [0.0, 0.0, 6.021], [-2.007, 1.419, 6.021], [-8.028, 0.0, 6.021], [-10.034, 1.419, 6.021], [-4.014, 0.0, 6.021], [-6.021, 1.419, 6.021], [-4.024, 4.252, 8.024], [-8.029, 4.255, 8.029], [-12.041, 4.263, 8.051], [-2.007, 2.848, 8.018], [-10.037, 2.843, 8.025], [-6.03, 2.828, 8.045], [-4.027, 5.68, 10.021], [-8.041, 5.66, 10.046], [-12.036, 5.71, 10.054], [-2.013, 1.404, 10.001], [-10.03, 1.42, 10.024], [-6.04, 1.394, 10.06], [-4.015, 4.212, 11.982], [-8.062, 4.247, 12.056], [-1.987, 2.746, 12.044], [-6.051, 2.823, 12.064], [-12.043, 4.3, 12.105], [-10.059, 2.717, 12.11], [-4.027, 5.177, 14.264], [-1.955, 1.56, 14.314], [-1.408, 4.616, 14.353], [-4.635, 2.058, 14.366], [-8.034, 5.218, 14.391], [-10.727, 4.532, 14.43], [-10.095, 1.525, 14.424], [-7.308, 2.15, 14.489], [-6.002, 0.394, 15.679], [-0.03, 0.497, 15.684], [-3.047, 3.352, 15.726], [-9.042, 3.356, 15.72], [-7.068, 4.203, 16.937], [-11.022, 2.384, 16.959], [-8.026, 1.38, 17.008], [-5.076, 2.396, 17.031], [-1.985, 1.42, 17.028], [-4.063, 5.22, 17.06], [-0.987, 4.171, 17.048], [-10.023, 5.28, 17.04], [-3.039, 3.302, 18.244], [-9.046, 3.305, 18.227], [-6.058, 0.428, 18.223], [-0.026, 0.447, 18.216], [-2.038, 5.24, 19.49], [-8.073, 5.232, 19.46], [-1.03, 2.379, 19.49], [-7.024, 2.407, 19.439], [-10.073, 1.368, 19.441], [-4.037, 1.347, 19.484], [-11.07, 4.173, 19.461], [-5.035, 4.183, 19.507], [-0.02, 0.435, 20.693], [-6.056, 0.451, 20.684], [-3.026, 3.282, 20.712], [-9.057, 3.288, 20.677], [-11.054, 2.378, 21.902], [-5.063, 2.396, 21.906], [-10.045, 5.231, 21.924], [-4.058, 5.225, 21.921], [-7.048, 4.177, 21.901], [-1.023, 4.188, 21.947], [-8.058, 1.342, 21.88], [-2.058, 1.324, 21.921], [-9.074, 3.263, 23.144], [-3.042, 3.286, 23.176], [-0.03, 0.47, 23.14], [-6.064, 0.458, 23.15]]}}, {"contact_face": "(101)", "contact_strains_percent": [3.7, -4.7], "area_angstrom2": 91.1, "formula": "Al115As52Cu31", "electron_barrier_eV": 0.84, "hole_barrier_eV": 1.15, "interface_energy_J_per_m2": 1.08, "rough_electron_barriers_at_the_semiconductors_upper_and_lower_faces_from_the_field_in_its_middle_eV": [0.94, 0.75], "k_mesh": [4, 4, 1], "largest_force_eV_per_angstrom": 0.034, "relaxation_settled": true, "thickest_mixed_layer_angstrom": 0.0, "contact_atoms": 94, "contact_atoms_over_3.6_angstrom_from_the_semiconductors": 70, "structure_from_the_learned_potential": {"lattice_angstrom": [[8.028, 5.676, 0.0], [-8.028, 5.676, 0.0], [0.281, -5.573, 41.639]], "species": ["Al", "Al", "Al", "Al", "Cu", "Cu", "Cu", "Cu", "Al", "Al", "Al", "Al", "Al", "Al", "Al", "Al", "Cu", "Cu", "Cu", "Al", "Al", "Al", "Al", "Al", "Al", "Al", "As", "As", "Al", "As", "As", "As", "As", "As", "As", "Al", "Al", "Al", "Al", "Al", "Al", "Al", "Al", "As", "As", "As", "As", "Al", "As", "Al", "As", "Al", "As", "Al", "As", "Al", "As", "Al", "As", "Al", "As", "Al", "As", "Al", "As", "Al", "As", "Al", "As", "Al", "As", "Al", "As", "Al", "As", "Al", "As", "Al", "As", "Al", "As", "Al", "As", "Al", "As", "Al", "As", "Al", "As", "Al", "As", "Al", "As", "Al", "As", "Al", "As", "Al", "As", "Al", "As", "Al", "As", "As", "As", "As", "As", "Al", "Al", "Al", "Al", "Al", "Al", "Al", "Al", "As", "As", "As", "As", "As", "Al", "As", "As", "Al", "As", "Al", "Al", "Al", "Al", "Cu", "Al", "Cu", "Cu", "Cu", "Al", "Al", "Al", "Al", "Al", "Al", "Al", "Al", "Cu", "Cu", "Cu", "Cu", "Al", "Al", "Al", "Al", "Al", "Al", "Al", "Al", "Cu", "Cu", "Cu", "Cu", "Al", "Al", "Al", "Al", "Al", "Al", "Al", "Al", "Cu", "Cu", "Cu", "Cu", "Al", "Al", "Al", "Al", "Al", "Al", "Al", "Al", "Cu", "Cu", "Cu", "Cu", "Al", "Al", "Al", "Al", "Al", "Al", "Al", "Al", "Cu", "Cu", "Cu", "Cu", "Al", "Al", "Al", "Al"], "cartesian_positions_angstrom": [[1.543, 2.186, -16.458], [-2.555, 4.898, -16.406], [3.487, 6.403, -16.329], [-0.582, 9.364, -16.34], [1.822, 8.39, -16.141], [-0.131, 4.051, -16.105], [-4.107, 6.917, -16.047], [5.909, 5.561, -15.866], [0.244, 6.528, -15.917], [4.309, 3.69, -15.782], [-5.882, 5.11, -15.773], [-1.713, 2.256, -15.379], [1.992, 4.599, -14.795], [-2.144, 7.461, -14.594], [3.854, 8.781, -14.673], [7.9, 5.809, -14.298], [2.217, 6.991, -14.171], [-3.59, 5.45, -14.118], [0.447, 2.682, -14.102], [0.253, 8.392, -14.012], [-5.531, 7.007, -13.986], [-1.003, 5.095, -14.024], [4.611, 6.208, -13.769], [-2.136, 2.495, -12.195], [-1.991, 8.566, -12.152], [2.118, 8.395, -12.1], [0.034, 10.095, -12.11], [-3.963, 4.244, -12.082], [2.027, 2.947, -12.024], [4.064, 4.373, -12.081], [-0.188, 4.118, -11.93], [-2.003, 7.141, -10.116], [-5.998, 7.138, -10.048], [6.009, 7.047, -10.002], [2.002, 7.069, -10.044], [-3.995, 5.702, -10.074], [0.022, 11.395, -9.992], [-0.039, 5.697, -9.999], [4.021, 5.643, -9.981], [-2.003, 8.508, -8.037], [-2.013, 2.841, -8.025], [2.02, 8.51, -8.028], [2.004, 2.841, -8.005], [-4.01, 4.272, -8.066], [0.015, 9.92, -8.039], [-0.006, 4.253, -8.027], [4.011, 4.23, -8.003], [-4.014, 5.676, -6.021], [2.007, 7.095, -6.021], [0.0, 0.0, -6.021], [-2.007, 7.095, -6.021], [0.0, 5.676, -6.021], [-2.007, 1.419, -6.021], [4.014, 5.676, -6.021], [2.007, 1.419, -6.021], [-2.007, 8.514, -4.014], [-4.014, 4.257, -4.014], [2.007, 2.838, -4.014], [0.0, 9.934, -4.014], [2.007, 8.514, -4.014], [0.0, 4.257, -4.014], [-2.007, 2.838, -4.014], [4.014, 4.257, -4.014], [0.0, 0.0, -2.007], [-2.007, 7.095, -2.007], [4.014, 5.676, -2.007], [2.007, 1.419, -2.007], [-4.014, 5.676, -2.007], [2.007, 7.095, -2.007], [0.0, 5.676, -2.007], [-2.007, 1.419, -2.007], [2.007, 2.838, 0.0], [0.0, 9.934, 0.0], [-2.007, 2.838, 0.0], [4.014, 4.257, 0.0], [-2.007, 8.514, 0.0], [-4.014, 4.257, 0.0], [2.007, 8.514, 0.0], [0.0, 4.257, 0.0], [4.014, 5.676, 2.007], [2.007, 1.419, 2.007], [0.0, 5.676, 2.007], [-2.007, 1.419, 2.007], [0.0, 0.0, 2.007], [-2.007, 7.095, 2.007], [-4.014, 5.676, 2.007], [2.007, 7.095, 2.007], [-2.007, 2.838, 4.014], [4.014, 4.257, 4.014], [2.007, 8.514, 4.014], [0.0, 4.257, 4.014], [2.007, 2.838, 4.014], [0.0, 9.934, 4.014], [-2.007, 8.514, 4.014], [-4.014, 4.257, 4.014], [0.0, 5.676, 6.021], [-2.007, 1.419, 6.021], [-4.014, 5.676, 6.021], [2.007, 7.095, 6.021], [4.014, 5.676, 6.021], [2.007, 1.419, 6.021], [0.0, 0.0, 6.021], [-2.007, 7.095, 6.021], [4.012, 4.238, 8.0], [0.007, 4.258, 8.031], [-4.029, 4.237, 8.039], [-0.006, 9.948, 8.053], [2.003, 2.832, 8.011], [-1.996, 2.852, 8.022], [-1.998, 8.509, 8.036], [1.971, 8.503, 8.044], [4.031, 5.753, 9.909], [-4.017, 5.698, 10.004], [-0.018, 5.663, 10.033], [-0.017, 11.291, 10.121], [6.052, 7.107, 10.023], [-6.04, 7.086, 10.031], [-2.012, 7.086, 10.074], [1.975, 7.096, 10.084], [4.142, 4.449, 11.912], [2.166, 2.973, 11.897], [-0.091, 4.111, 12.049], [-4.002, 4.264, 12.045], [-2.012, 8.462, 12.134], [-0.004, 9.944, 12.182], [1.964, 8.456, 12.161], [-2.132, 2.573, 12.205], [4.939, 6.095, 13.721], [-0.57, 5.723, 13.878], [3.8, 8.314, 13.913], [-4.907, 7.705, 14.05], [7.464, 5.617, 14.091], [1.443, 4.182, 14.135], [-2.441, 7.202, 14.213], [-3.979, 5.192, 14.394], [1.984, 6.696, 14.353], [-0.144, 2.254, 14.747], [-2.128, 9.469, 14.879], [-6.355, 5.955, 15.624], [3.416, 4.661, 15.718], [-2.454, 3.226, 15.717], [-0.29, 7.548, 15.774], [-2.048, 5.643, 16.003], [3.917, 7.056, 15.998], [1.929, 2.76, 16.107], [-0.039, 9.971, 16.155], [2.305, 8.989, 16.089], [6.318, 6.201, 16.327], [0.305, 4.702, 16.373], [-3.603, 7.624, 16.485], [1.982, 6.496, 17.587], [-1.954, 9.381, 17.728], [-4.056, 5.005, 17.603], [-0.011, 2.201, 17.661], [4.386, 5.624, 17.929], [0.445, 8.477, 17.993], [-1.636, 4.212, 17.94], [-5.574, 7.003, 17.948], [4.762, 8.033, 18.308], [0.806, 10.877, 18.383], [-1.218, 6.624, 18.306], [2.765, 3.768, 18.363], [0.44, 4.637, 19.467], [-3.522, 7.473, 19.49], [2.492, 8.888, 19.506], [6.463, 6.064, 19.467], [4.825, 4.228, 19.876], [0.817, 7.054, 19.869], [-1.198, 2.802, 19.853], [-5.181, 5.644, 19.886], [3.22, 6.186, 20.155], [-0.78, 9.018, 20.229], [-2.776, 4.78, 20.169], [1.228, 1.928, 20.167], [2.879, 3.666, 21.428], [-1.139, 6.504, 21.488], [4.89, 7.914, 21.428], [0.894, 10.758, 21.436], [-2.728, 8.451, 21.777], [1.268, 5.636, 21.74], [-0.733, 1.371, 21.736], [-4.713, 4.216, 21.757], [5.635, 5.208, 22.135], [1.669, 8.052, 22.142], [-0.392, 3.808, 22.114], [-4.341, 6.62, 22.172], [1.331, 1.833, 23.193], [-2.632, 4.667, 23.347], [3.336, 6.07, 23.286], [-0.67, 8.886, 23.295], [-2.317, 7.079, 23.782], [1.639, 4.254, 23.649], [7.696, 5.63, 23.637], [3.762, 8.478, 23.648], [4.055, 3.344, 23.936], [0.084, 6.246, 24.023], [-1.88, 1.938, 24.004], [-5.893, 4.787, 23.951]]}, "structure_relaxed_in_r2scan": {"lattice_angstrom": [[8.028, 5.676, 0.0], [-8.028, 5.676, 0.0], [0.239, -5.549, 41.626]], "species": ["Al", "Al", "Al", "Al", "Cu", "Cu", "Cu", "Cu", "Al", "Al", "Al", "Al", "Al", "Al", "Al", "Al", "Cu", "Cu", "Cu", "Al", "Al", "Al", "Al", "Al", "Al", "Al", "As", "As", "Al", "As", "As", "As", "As", "As", "As", "Al", "Al", "Al", "Al", "Al", "Al", "Al", "Al", "As", "As", "As", "As", "Al", "As", "Al", "As", "Al", "As", "Al", "As", "Al", "As", "Al", "As", "Al", "As", "Al", "As", "Al", "As", "Al", "As", "Al", "As", "Al", "As", "Al", "As", "Al", "As", "Al", "As", "Al", "As", "Al", "As", "Al", "As", "Al", "As", "Al", "As", "Al", "As", "Al", "As", "Al", "As", "Al", "As", "Al", "As", "Al", "As", "Al", "As", "Al", "As", "As", "As", "As", "As", "Al", "Al", "Al", "Al", "Al", "Al", "Al", "Al", "As", "As", "As", "As", "As", "Al", "As", "As", "Al", "As", "Al", "Al", "Al", "Al", "Cu", "Al", "Cu", "Cu", "Cu", "Al", "Al", "Al", "Al", "Al", "Al", "Al", "Al", "Cu", "Cu", "Cu", "Cu", "Al", "Al", "Al", "Al", "Al", "Al", "Al", "Al", "Cu", "Cu", "Cu", "Cu", "Al", "Al", "Al", "Al", "Al", "Al", "Al", "Al", "Cu", "Cu", "Cu", "Cu", "Al", "Al", "Al", "Al", "Al", "Al", "Al", "Al", "Cu", "Cu", "Cu", "Cu", "Al", "Al", "Al", "Al", "Al", "Al", "Al", "Al", "Cu", "Cu", "Cu", "Cu", "Al", "Al", "Al", "Al"], "cartesian_positions_angstrom": [[1.504, 2.178, -16.472], [-2.554, 4.917, -16.391], [3.499, 6.424, -16.311], [-0.594, 9.341, -16.358], [1.839, 8.398, -16.129], [-0.109, 4.065, -16.094], [-4.12, 6.912, -16.047], [5.9, 5.545, -15.867], [0.247, 6.541, -15.892], [4.276, 3.693, -15.782], [-5.895, 5.123, -15.781], [-1.714, 2.266, -15.458], [1.988, 4.619, -14.782], [-2.168, 7.466, -14.588], [3.878, 8.787, -14.682], [7.87, 5.835, -14.324], [2.219, 7.014, -14.159], [-3.614, 5.462, -14.089], [0.408, 2.676, -14.088], [0.244, 8.414, -14.002], [-5.551, 7.022, -14.007], [-1.022, 5.1, -14.03], [4.602, 6.172, -13.756], [-2.15, 2.49, -12.197], [-1.985, 8.575, -12.131], [2.128, 8.404, -12.1], [0.026, 10.107, -12.118], [-3.953, 4.232, -12.055], [2.012, 2.94, -12.026], [4.056, 4.351, -12.06], [-0.209, 4.12, -11.941], [-1.996, 7.142, -10.102], [-6.004, 7.136, -10.043], [6.017, 7.048, -9.994], [2.008, 7.067, -10.039], [-3.994, 5.71, -10.074], [0.028, 11.392, -9.984], [-0.032, 5.695, -10.013], [4.026, 5.64, -9.984], [-2.002, 8.505, -8.043], [-2.01, 2.843, -8.032], [2.021, 8.506, -8.037], [2.005, 2.838, -8.014], [-4.011, 4.276, -8.058], [0.014, 9.917, -8.028], [-0.002, 4.258, -8.025], [4.011, 4.231, -7.994], [-4.014, 5.676, -6.021], [2.007, 7.095, -6.021], [0.0, 0.0, -6.021], [-2.007, 7.095, -6.021], [0.0, 5.676, -6.021], [-2.007, 1.419, -6.021], [4.014, 5.676, -6.021], [2.007, 1.419, -6.021], [-2.007, 8.514, -4.014], [-4.014, 4.257, -4.014], [2.007, 2.838, -4.014], [0.0, 9.934, -4.014], [2.007, 8.514, -4.014], [0.0, 4.257, -4.014], [-2.007, 2.838, -4.014], [4.014, 4.257, -4.014], [0.0, 0.0, -2.007], [-2.007, 7.095, -2.007], [4.014, 5.676, -2.007], [2.007, 1.419, -2.007], [-4.014, 5.676, -2.007], [2.007, 7.095, -2.007], [0.0, 5.676, -2.007], [-2.007, 1.419, -2.007], [2.007, 2.838, 0.0], [0.0, 9.934, 0.0], [-2.007, 2.838, 0.0], [4.014, 4.257, 0.0], [-2.007, 8.514, 0.0], [-4.014, 4.257, 0.0], [2.007, 8.514, 0.0], [0.0, 4.257, 0.0], [4.014, 5.676, 2.007], [2.007, 1.419, 2.007], [0.0, 5.676, 2.007], [-2.007, 1.419, 2.007], [0.0, 0.0, 2.007], [-2.007, 7.095, 2.007], [-4.014, 5.676, 2.007], [2.007, 7.095, 2.007], [-2.007, 2.838, 4.014], [4.014, 4.257, 4.014], [2.007, 8.514, 4.014], [0.0, 4.257, 4.014], [2.007, 2.838, 4.014], [0.0, 9.934, 4.014], [-2.007, 8.514, 4.014], [-4.014, 4.257, 4.014], [0.0, 5.676, 6.021], [-2.007, 1.419, 6.021], [-4.014, 5.676, 6.021], [2.007, 7.095, 6.021], [4.014, 5.676, 6.021], [2.007, 1.419, 6.021], [0.0, 0.0, 6.021], [-2.007, 7.095, 6.021], [4.013, 4.241, 7.992], [0.013, 4.265, 8.021], [-4.026, 4.243, 8.034], [-0.004, 9.953, 8.05], [2.004, 2.832, 8.024], [-1.989, 2.858, 8.03], [-1.996, 8.511, 8.043], [1.977, 8.509, 8.048], [4.051, 5.764, 9.904], [-4.019, 5.699, 10.012], [-0.003, 5.673, 10.03], [-0.019, 11.304, 10.128], [6.061, 7.131, 10.029], [-6.036, 7.092, 10.039], [-2.008, 7.079, 10.056], [1.992, 7.103, 10.071], [4.183, 4.445, 11.893], [2.193, 2.999, 11.902], [-0.083, 4.116, 12.024], [-3.999, 4.263, 12.046], [-1.991, 8.454, 12.115], [0.0, 9.929, 12.167], [1.98, 8.453, 12.162], [-2.134, 2.585, 12.234], [4.952, 6.08, 13.722], [-0.553, 5.712, 13.854], [3.812, 8.297, 13.913], [-4.922, 7.675, 14.068], [7.499, 5.57, 14.097], [1.47, 4.144, 14.124], [-2.432, 7.194, 14.192], [-3.971, 5.182, 14.406], [1.984, 6.691, 14.377], [-0.135, 2.211, 14.744], [-2.112, 9.45, 14.894], [-6.358, 5.94, 15.629], [3.436, 4.639, 15.735], [-2.422, 3.191, 15.688], [-0.289, 7.51, 15.793], [-2.029, 5.62, 15.985], [3.934, 7.045, 16.011], [1.922, 2.754, 16.113], [-0.022, 9.927, 16.144], [2.312, 8.973, 16.106], [6.353, 6.178, 16.331], [0.336, 4.698, 16.365], [-3.604, 7.602, 16.466], [1.975, 6.486, 17.597], [-1.961, 9.379, 17.72], [-4.038, 5.007, 17.584], [-0.011, 2.216, 17.662], [4.399, 5.624, 17.935], [0.434, 8.466, 18.012], [-1.623, 4.198, 17.923], [-5.567, 6.992, 17.94], [4.746, 8.036, 18.303], [0.795, 10.869, 18.364], [-1.219, 6.6, 18.324], [2.74, 3.77, 18.353], [0.447, 4.632, 19.486], [-3.526, 7.47, 19.49], [2.474, 8.897, 19.5], [6.467, 6.057, 19.475], [4.817, 4.225, 19.862], [0.816, 7.057, 19.878], [-1.211, 2.806, 19.851], [-5.184, 5.645, 19.882], [3.234, 6.182, 20.158], [-0.774, 9.008, 20.226], [-2.778, 4.778, 20.148], [1.229, 1.922, 20.166], [2.864, 3.679, 21.421], [-1.16, 6.508, 21.466], [4.871, 7.947, 21.423], [0.864, 10.773, 21.438], [-2.737, 8.462, 21.766], [1.272, 5.638, 21.728], [-0.752, 1.382, 21.73], [-4.727, 4.239, 21.763], [5.626, 5.213, 22.112], [1.638, 8.063, 22.136], [-0.411, 3.821, 22.11], [-4.375, 6.643, 22.172], [1.29, 1.866, 23.207], [-2.65, 4.679, 23.372], [3.333, 6.078, 23.268], [-0.681, 8.908, 23.306], [-2.339, 7.098, 23.762], [1.626, 4.275, 23.64], [7.674, 5.656, 23.637], [3.718, 8.49, 23.638], [4.052, 3.37, 23.931], [0.051, 6.23, 24.01], [-1.924, 1.928, 24.003], [-5.913, 4.8, 23.961]]}}, {"contact_face": "(301)", "contact_strains_percent": [1.4, -4.0], "area_angstrom2": 91.1, "formula": "Al108As52Cu27", "electron_barrier_eV": 0.92, "hole_barrier_eV": 1.07, "interface_energy_J_per_m2": 1.19, "k_mesh": [4, 2, 1], "largest_force_eV_per_angstrom": 0.075, "relaxation_settled": true, "thickest_mixed_layer_angstrom": 0.0, "contact_atoms": 82, "contact_atoms_over_3.6_angstrom_from_the_semiconductors": 56, "structure_from_the_learned_potential": {"lattice_angstrom": [[-8.028, 0.0, 0.0], [-4.014, -11.353, 0.0], [0.159, 2.078, 39.725]], "species": ["Al", "Al", "Cu", "Cu", "Al", "Al", "Al", "Al", "Cu", "Al", "Cu", "Al", "Al", "Al", "Cu", "Cu", "Al", "Al", "Al", "Al", "Cu", "Al", "Al", "Al", "Al", "As", "As", "As", "Al", "As", "As", "As", "As", "Al", "As", "Al", "Al", "Al", "Al", "Al", "Al", "Al", "As", "As", "As", "As", "Al", "As", "Al", "As", "Al", "As", "Al", "As", "Al", "As", "Al", "As", "Al", "As", "Al", "As", "Al", "As", "Al", "As", "Al", "As", "Al", "As", "Al", "As", "Al", "As", "Al", "As", "Al", "As", "Al", "As", "Al", "As", "Al", "As", "Al", "As", "Al", "As", "Al", "As", "Al", "As", "Al", "As", "Al", "As", "Al", "As", "Al", "As", "Al", "As", "As", "As", "As", "As", "Al", "Al", "Al", "Al", "Al", "Al", "Al", "Al", "As", "As", "As", "As", "As", "As", "As", "Al", "Al", "As", "Al", "Al", "Al", "Al", "Al", "Cu", "Al", "Cu", "Al", "Al", "Al", "Cu", "Cu", "Al", "Al", "Al", "Al", "Cu", "Cu", "Al", "Al", "Al", "Al", "Cu", "Cu", "Al", "Al", "Al", "Al", "Cu", "Cu", "Al", "Al", "Al", "Al", "Cu", "Cu", "Al", "Al", "Al", "Al", "Cu", "Cu", "Al", "Al", "Al", "Al", "Cu", "Cu", "Al", "Al", "Al", "Al", "Cu", "Cu", "Al", "Al", "Al", "Al", "Cu", "Cu", "Al", "Al"], "cartesian_positions_angstrom": [[-3.061, -4.852, -16.856], [-9.035, -10.598, -16.606], [-2.47, -2.442, -16.2], [-8.493, -8.15, -16.191], [-6.427, -9.498, -16.087], [-8.405, -3.846, -15.982], [-4.451, -7.575, -15.832], [-6.48, -1.86, -15.67], [-4.52, -3.357, -15.366], [-9.942, -6.5, -15.055], [-10.533, -8.945, -14.956], [-1.247, -0.697, -14.994], [-6.982, -6.607, -15.002], [-4.023, -0.986, -14.62], [-6.509, -4.192, -14.436], [-4.773, -9.663, -14.316], [-2.47, -3.979, -14.238], [-8.34, -9.534, -14.064], [-4.561, -5.62, -13.998], [-6.831, 0.147, -13.909], [-6.557, -10.878, -13.222], [-8.349, -4.991, -13.248], [-6.015, -3.056, -12.28], [-6.082, -8.604, -12.2], [-10.248, -8.508, -12.292], [-3.891, -1.524, -12.097], [-8.145, -7.111, -11.966], [-7.824, -1.333, -12.057], [-1.775, -2.872, -11.943], [-4.165, -7.013, -11.983], [-10.042, -9.885, -10.17], [-6.035, -9.951, -10.088], [-6.016, -4.249, -10.073], [-4.039, 0.001, -10.11], [-1.969, -4.285, -9.947], [-7.998, 0.029, -10.024], [-8.002, -5.708, -9.933], [-4.026, -5.654, -9.962], [-10.022, -8.542, -8.065], [-6.005, -8.543, -8.037], [-6.028, -2.832, -8.041], [-2.019, -2.802, -7.992], [-4.036, -1.393, -8.066], [-8.029, -1.405, -8.032], [-3.999, -7.121, -8.013], [-8.007, -7.144, -7.98], [-8.028, -5.676, -6.021], [-10.034, -9.934, -6.021], [-4.014, -5.676, -6.021], [-6.021, -9.934, -6.021], [-4.014, 0.0, -6.021], [-6.021, -4.257, -6.021], [0.0, 0.0, -6.021], [-2.007, -4.257, -6.021], [-6.021, -2.838, -4.014], [-8.028, -7.095, -4.014], [-2.007, -2.838, -4.014], [-4.014, -7.095, -4.014], [-6.021, -8.514, -4.014], [-4.014, -1.419, -4.014], [-10.034, -8.514, -4.014], [-8.028, -1.419, -4.014], [-4.014, 0.0, -2.007], [-6.021, -4.257, -2.007], [0.0, 0.0, -2.007], [-2.007, -4.257, -2.007], [-4.014, -5.676, -2.007], [-6.021, -9.934, -2.007], [-8.028, -5.676, -2.007], [-10.034, -9.934, -2.007], [-6.021, -8.514, 0.0], [-4.014, -1.419, 0.0], [-10.034, -8.514, 0.0], [-8.028, -1.419, 0.0], [-2.007, -2.838, 0.0], [-4.014, -7.095, 0.0], [-6.021, -2.838, 0.0], [-8.028, -7.095, 0.0], [-4.014, -5.676, 2.007], [-6.021, -9.934, 2.007], [-8.028, -5.676, 2.007], [-10.034, -9.934, 2.007], [0.0, 0.0, 2.007], [-2.007, -4.257, 2.007], [-4.014, 0.0, 2.007], [-6.021, -4.257, 2.007], [-2.007, -2.838, 4.014], [-4.014, -7.095, 4.014], [-6.021, -2.838, 4.014], [-8.028, -7.095, 4.014], [-10.034, -8.514, 4.014], [-8.028, -1.419, 4.014], [-6.021, -8.514, 4.014], [-4.014, -1.419, 4.014], [0.0, 0.0, 6.021], [-2.007, -4.257, 6.021], [-4.014, 0.0, 6.021], [-6.021, -4.257, 6.021], [-8.028, -5.676, 6.021], [-10.034, -9.934, 6.021], [-4.014, -5.676, 6.021], [-6.021, -9.934, 6.021], [-4.005, -1.444, 7.994], [-8.024, -1.427, 8.009], [-4.018, -7.113, 8.019], [-8.044, -7.102, 8.032], [-10.037, -8.519, 8.038], [-6.037, -8.505, 8.037], [-1.999, -2.863, 8.044], [-6.019, -2.867, 8.052], [-8.037, 0.108, 9.911], [-4.008, 0.036, 9.927], [-4.0, -5.723, 10.022], [-8.057, -5.733, 10.052], [-10.006, -9.902, 10.084], [-6.035, -4.359, 10.07], [-2.015, -4.287, 10.097], [-6.036, -9.86, 10.104], [-8.129, -1.424, 11.752], [-4.088, -1.478, 11.796], [-3.924, -7.194, 12.054], [-6.114, -2.843, 11.997], [-2.072, -2.873, 12.152], [-7.987, -7.006, 12.221], [-9.952, -8.706, 12.274], [-6.052, -8.609, 12.282], [-4.527, -0.078, 13.724], [-7.374, -0.409, 13.785], [-3.017, -5.799, 13.892], [-8.031, -8.949, 13.957], [-8.283, -5.432, 14.261], [-2.017, -3.658, 14.381], [-4.177, -8.529, 14.496], [-6.157, -10.38, 14.531], [-6.536, -3.145, 14.582], [-10.17, -9.867, 14.65], [-4.294, -4.215, 15.14], [-3.559, -1.894, 15.437], [-9.7, -7.548, 15.463], [-0.818, -1.851, 15.562], [-6.807, -7.605, 15.629], [-4.162, -10.744, 15.869], [-6.34, -5.168, 15.938], [-6.173, -0.861, 16.219], [-4.309, -6.537, 16.322], [-8.262, -10.149, 16.375], [-2.327, -4.559, 16.681], [-8.309, -6.005, 16.92], [-2.23, -0.221, 16.85], [-7.719, -3.544, 17.345], [-5.612, -9.23, 17.364], [-4.913, -3.496, 17.383], [-10.833, -9.25, 17.325], [-10.327, -6.81, 17.825], [-4.274, -1.02, 17.787], [-2.238, -2.382, 18.242], [-8.293, -8.221, 18.247], [-6.291, -6.226, 18.337], [-0.183, -0.463, 18.245], [-4.277, -7.639, 18.765], [-6.268, -1.91, 18.728], [-3.705, -5.171, 19.177], [-9.694, -10.809, 19.22], [-8.887, -5.221, 19.279], [-6.867, -10.871, 19.25], [-6.28, -8.431, 19.722], [-8.277, -2.701, 19.695], [-6.27, -4.135, 20.048], [-4.261, -9.861, 20.134], [-10.294, -7.841, 20.227], [-4.272, -2.127, 20.194], [-8.302, -9.267, 20.636], [-2.266, -3.572, 20.557], [-7.73, -6.839, 21.11], [-1.672, -1.1, 21.072], [-4.84, -6.876, 21.152], [-6.888, -1.124, 21.113], [-10.295, -10.016, 21.668], [-4.262, -4.397, 21.532], [-2.266, -5.813, 22.01], [-4.313, -0.142, 22.025], [-6.293, -9.557, 22.036], [-8.318, -3.846, 22.055], [-4.289, -10.887, 22.518], [-6.312, -5.226, 22.368], [-3.631, -8.371, 23.081], [-5.713, -2.774, 22.857]]}, "structure_relaxed_in_r2scan": {"lattice_angstrom": [[-8.028, 0.0, 0.0], [-4.014, -11.353, 0.0], [0.181, 2.091, 39.744]], "species": ["Al", "Al", "Cu", "Cu", "Al", "Al", "Al", "Al", "Cu", "Al", "Cu", "Al", "Al", "Al", "Cu", "Cu", "Al", "Al", "Al", "Al", "Cu", "Al", "Al", "Al", "Al", "As", "As", "As", "Al", "As", "As", "As", "As", "Al", "As", "Al", "Al", "Al", "Al", "Al", "Al", "Al", "As", "As", "As", "As", "Al", "As", "Al", "As", "Al", "As", "Al", "As", "Al", "As", "Al", "As", "Al", "As", "Al", "As", "Al", "As", "Al", "As", "Al", "As", "Al", "As", "Al", "As", "Al", "As", "Al", "As", "Al", "As", "Al", "As", "Al", "As", "Al", "As", "Al", "As", "Al", "As", "Al", "As", "Al", "As", "Al", "As", "Al", "As", "Al", "As", "Al", "As", "Al", "As", "As", "As", "As", "As", "Al", "Al", "Al", "Al", "Al", "Al", "Al", "Al", "As", "As", "As", "As", "As", "As", "As", "Al", "Al", "As", "Al", "Al", "Al", "Al", "Al", "Cu", "Al", "Cu", "Al", "Al", "Al", "Cu", "Cu", "Al", "Al", "Al", "Al", "Cu", "Cu", "Al", "Al", "Al", "Al", "Cu", "Cu", "Al", "Al", "Al", "Al", "Cu", "Cu", "Al", "Al", "Al", "Al", "Cu", "Cu", "Al", "Al", "Al", "Al", "Cu", "Cu", "Al", "Al", "Al", "Al", "Cu", "Cu", "Al", "Al", "Al", "Al", "Cu", "Cu", "Al", "Al", "Al", "Al", "Cu", "Cu", "Al", "Al"], "cartesian_positions_angstrom": [[-3.054, -4.886, -16.829], [-9.017, -10.629, -16.608], [-2.453, -2.443, -16.182], [-8.491, -8.153, -16.205], [-6.429, -9.5, -16.021], [-8.403, -3.868, -15.958], [-4.455, -7.558, -15.829], [-6.463, -1.869, -15.688], [-4.506, -3.362, -15.39], [-9.892, -6.494, -15.034], [-10.53, -8.923, -15.031], [-1.219, -0.702, -14.962], [-6.976, -6.562, -15.057], [-4.021, -0.967, -14.629], [-6.501, -4.162, -14.424], [-4.708, -9.645, -14.306], [-2.465, -3.983, -14.214], [-8.388, -9.512, -14.053], [-4.563, -5.59, -14.0], [-6.804, 0.155, -13.934], [-6.57, -10.803, -13.346], [-8.335, -5.032, -13.254], [-6.022, -3.086, -12.241], [-6.07, -8.651, -12.174], [-10.274, -8.477, -12.291], [-3.919, -1.546, -12.106], [-8.145, -7.132, -11.957], [-7.813, -1.353, -12.084], [-1.784, -2.84, -11.945], [-4.194, -7.008, -11.991], [-10.055, -9.88, -10.178], [-6.04, -9.954, -10.054], [-6.024, -4.256, -10.036], [-4.047, -0.005, -10.132], [-1.968, -4.273, -9.958], [-8.007, 0.02, -10.045], [-8.005, -5.712, -9.927], [-4.026, -5.654, -9.969], [-10.031, -8.546, -8.075], [-6.007, -8.543, -8.037], [-6.027, -2.828, -8.036], [-2.017, -2.802, -8.002], [-4.035, -1.388, -8.067], [-8.027, -1.4, -8.033], [-4.002, -7.117, -8.009], [-8.017, -7.146, -7.972], [-8.028, -5.676, -6.021], [-10.034, -9.934, -6.021], [-4.014, -5.676, -6.021], [-6.021, -9.934, -6.021], [-4.014, 0.0, -6.021], [-6.021, -4.257, -6.021], [0.0, 0.0, -6.021], [-2.007, -4.257, -6.021], [-6.021, -2.838, -4.014], [-8.028, -7.095, -4.014], [-2.007, -2.838, -4.014], [-4.014, -7.095, -4.014], [-6.021, -8.514, -4.014], [-4.014, -1.419, -4.014], [-10.034, -8.514, -4.014], [-8.028, -1.419, -4.014], [-4.014, 0.0, -2.007], [-6.021, -4.257, -2.007], [0.0, 0.0, -2.007], [-2.007, -4.257, -2.007], [-4.014, -5.676, -2.007], [-6.021, -9.934, -2.007], [-8.028, -5.676, -2.007], [-10.034, -9.934, -2.007], [-6.021, -8.514, 0.0], [-4.014, -1.419, 0.0], [-10.034, -8.514, 0.0], [-8.028, -1.419, 0.0], [-2.007, -2.838, 0.0], [-4.014, -7.095, 0.0], [-6.021, -2.838, 0.0], [-8.028, -7.095, 0.0], [-4.014, -5.676, 2.007], [-6.021, -9.934, 2.007], [-8.028, -5.676, 2.007], [-10.034, -9.934, 2.007], [0.0, 0.0, 2.007], [-2.007, -4.257, 2.007], [-4.014, 0.0, 2.007], [-6.021, -4.257, 2.007], [-2.007, -2.838, 4.014], [-4.014, -7.095, 4.014], [-6.021, -2.838, 4.014], [-8.028, -7.095, 4.014], [-10.034, -8.514, 4.014], [-8.028, -1.419, 4.014], [-6.021, -8.514, 4.014], [-4.014, -1.419, 4.014], [0.0, 0.0, 6.021], [-2.007, -4.257, 6.021], [-4.014, 0.0, 6.021], [-6.021, -4.257, 6.021], [-8.028, -5.676, 6.021], [-10.034, -9.934, 6.021], [-4.014, -5.676, 6.021], [-6.021, -9.934, 6.021], [-4.017, -1.448, 7.981], [-8.033, -1.425, 8.002], [-4.028, -7.106, 8.015], [-8.051, -7.098, 8.022], [-10.046, -8.51, 8.04], [-6.045, -8.499, 8.038], [-2.008, -2.862, 8.045], [-6.031, -2.87, 8.062], [-8.052, 0.125, 9.901], [-4.025, 0.043, 9.909], [-4.021, -5.722, 10.029], [-8.076, -5.745, 10.059], [-10.018, -9.886, 10.078], [-6.06, -4.353, 10.071], [-2.032, -4.288, 10.075], [-6.06, -9.846, 10.092], [-8.168, -1.399, 11.738], [-4.125, -1.47, 11.764], [-3.959, -7.22, 12.065], [-6.156, -2.812, 11.989], [-2.106, -2.861, 12.11], [-8.026, -6.994, 12.252], [-9.98, -8.709, 12.29], [-6.086, -8.604, 12.284], [-4.562, -0.11, 13.721], [-7.39, -0.476, 13.809], [-3.035, -5.827, 13.902], [-8.045, -8.967, 13.968], [-8.303, -5.388, 14.304], [-2.054, -3.655, 14.319], [-4.182, -8.527, 14.591], [-6.175, -10.417, 14.52], [-6.44, -3.101, 14.587], [-10.189, -9.898, 14.676], [-4.276, -4.222, 15.157], [-3.57, -1.881, 15.411], [-9.701, -7.56, 15.474], [-0.837, -1.943, 15.586], [-6.805, -7.6, 15.638], [-4.178, -10.766, 15.889], [-6.328, -5.149, 15.948], [-6.184, -0.88, 16.239], [-4.294, -6.494, 16.37], [-8.256, -10.162, 16.359], [-2.248, -4.54, 16.608], [-8.29, -6.015, 16.912], [-2.225, -0.244, 16.858], [-7.691, -3.529, 17.365], [-5.608, -9.23, 17.376], [-4.884, -3.516, 17.397], [-10.828, -9.258, 17.348], [-10.306, -6.794, 17.846], [-4.255, -1.026, 17.793], [-2.227, -2.427, 18.257], [-8.268, -8.219, 18.237], [-6.282, -6.21, 18.333], [-0.193, -0.485, 18.272], [-4.267, -7.623, 18.774], [-6.25, -1.914, 18.731], [-3.666, -5.153, 19.183], [-9.665, -10.795, 19.203], [-8.869, -5.215, 19.284], [-6.842, -10.893, 19.268], [-6.257, -8.422, 19.739], [-8.258, -2.697, 19.721], [-6.271, -4.142, 20.067], [-4.251, -9.873, 20.146], [-10.279, -7.834, 20.233], [-4.246, -2.133, 20.186], [-8.27, -9.267, 20.638], [-2.253, -3.578, 20.579], [-7.712, -6.84, 21.123], [-1.644, -1.114, 21.098], [-4.826, -6.868, 21.166], [-6.864, -1.129, 21.124], [-10.268, -10.023, 21.665], [-4.254, -4.387, 21.556], [-2.258, -5.804, 22.03], [-4.264, -0.138, 22.033], [-6.254, -9.509, 22.081], [-8.294, -3.829, 22.066], [-4.266, -10.889, 22.534], [-6.3, -5.23, 22.367], [-3.61, -8.37, 23.079], [-5.688, -2.749, 22.868]]}}], "notes_on_the_results": {"notes": ["the search could add or remove atoms at the chemical potentials given, as if from a reservoir, and the interface energy includes what that gained; had the two crystals been their only source, with pure elements left over, the same cells would give 1.15 J/m², or less if those elements reacted in turn"]}, "run_times": ["structure search with the learned potential PET-MAD, 6 runs (98 to 198 atoms): 565 to 1,345 s each on 16 vCPUs (AMD EPYC).", "r²SCAN relaxation in our DFT code, 4 runs (98 to 198 atoms): 79 to 237 s each on 16 vCPUs (AMD EPYC, Intel Xeon).", "r²SCAN single point in our DFT code (98 atoms): 606 s on 16 vCPUs (Intel Xeon).", "r²SCAN single point in our DFT code, 2 runs (146 to 187 atoms): 155 to 212 s each on 16 vCPUs (AMD EPYC).", "r²SCAN single point in our DFT code (198 atoms): 381 s on 60 vCPUs (AMD EPYC)."]}